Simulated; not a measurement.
{"material": "Ba(110) on AlN(10−10) (wurtzite structure)", "family": "metal films on covalent crystals", "design": {"metal": "Ba(110)", "substrate": "AlN(10-10)"}, "interface": "Ba(110) on AlN(10−10) (wurtzite structure)", "metal_structure": "bcc", "model": "A clean film on a clean face, at 0 K. It is strained to a common cell with at least six of its atoms to a layer, and never to a smaller one or a multiple of that, even where the two lattices match, so it usually meets the face at many different sites. The work of adhesion is the work to part them, or twice the metal's surface energy if that is less. The contact angle follows from it by the Young–Dupré equation.", "method": "r²SCAN+rVV10 with PAW at 450 eV, in the DFT code. The learned potential PET-MAD searched for the face's reconstruction and the film's placing, and DFT relaxed the lowest that it found, with the ceramic's lower half held and the film's outer layers rigid. There is no dipole correction. Each material's crystal and surface energy, and an insulator's band edges, were calculated once beforehand, and aren't among this design's timed runs.", "check_against_measurements": {"summary": "This method failed its check. The work of adhesion was compared with published wetting, mostly read at second hand. Nearly all is of liquid drops, whose works were divided by 0.78, the median ratio of the liquids' measured tensions to the calculated surface energies. On 27 pairs, changes were 0.65 J/m² off, where 0.45 was allowed and predicting none gives 0.61, and the values were 0.7 J/m² too high on average, perhaps because the measured faces were oxidised. Changes of metal on one crystal were 0.44 off, against 0.70, and changes of crystal 0.92, against 0.36. The angle was not scored, and the height and the barrier are unchecked. Only six of the listed crystals were compared, and no film of Sb, Bi or a compound.", "properties": {}}, "caution": "Some of these results are doubtful; see the notes after them.", "work_of_adhesion_J_per_m2": 0.8, "work_to_part_J_per_m2": 1.53, "work_to_part_before_sides_relax_J_per_m2": 2.33, "work_to_part_by_PET_MAD_J_per_m2": 1.31, "given_back_as_sides_relax_J_per_m2": {"film": 0.39, "ceramic": 0.41}, "contact_angle_degrees": 0, "metal_surface_energy_J_per_m2": 0.4, "ceramic_surface_energy_mean_of_both_faces_J_per_m2": 2.61, "first_layer_above_highest_ceramic_atom_angstrom": 2.3, "first_layer_to_nearest_ceramic_atom": {"Ba–Al": {"least_angstrom": 3.15, "mean_angstrom": 3.27, "film_atoms": 6, "film_atoms_near_the_least": 6, "near_means_within_angstrom": 0.35}, "Ba–N": {"least_angstrom": 2.56, "mean_angstrom": 2.68, "film_atoms": 6, "film_atoms_near_the_least": 6, "near_means_within_angstrom": 0.35}}, "in_the_top_angstrom_of_a_cell_of_the_bare_face": "2 N and 2 Al", "area_angstrom2": 108.0, "film_principal_strains": [0.0221, -0.0073], "angle_as_laid_between_film_shortest_in_plane_bond_and_face_shortest_repeat_degrees": 34.5, "k_mesh": [5, 1, 1], "electron_barrier_with_HSE06_edges_eV": 2.44, "ceramic_HSE06_gap_on_its_mesh_eV": 5.63, "barrier_range_over_the_middle_atoms_eV": 0.47, "barrier_definition": "The bulk's HSE06 conduction edge, lined up on the electrostatic potential at the slab's middle atoms, less the slab's r²SCAN+rVV10 Fermi level. The range is the span of those atoms' line-ups. That span is between single sites of a thin, relaxed slab, and isn't the mean's error. In 173 test designs the innermost atoms alone moved the mean by at most about 0.25 eV.", "bulk_HSE06_and_r2SCAN_edges_seconds_on_16_CPUs": 20, "structure_relaxed_by_PET_MAD": {"cell_angstrom": [[0.0, 4.973, 0.0], [-21.721, 0.0, 0.0], [0.0, 0.0, 33.188]], "elements": ["Al", "Al", "Al", "Al", "Al", "Al", "Al", "N", "N", "N", "N", "N", "N", "N", "Al", "Al", "Al", "Al", "Al", "Al", "Al", "N", "N", "N", "N", "N", "N", "N", "Al", "Al", "Al", "Al", "Al", "Al", "Al", "N", "N", "N", "N", "N", "N", "N", "Al", "Al", "Al", "Al", "Al", "Al", "Al", "N", "N", "N", "N", "N", "N", "N", "Al", "Al", "Al", "Al", "Al", "Al", "Al", "N", "N", "N", "N", "N", "N", "N", "Al", "Al", "Al", "Al", "Al", "Al", "Al", "N", "N", "N", "N", "N", "N", "N", "Al", "Al", "Al", "Al", "Al", "Al", "Al", "N", "N", "N", "N", "N", "N", "N", "Al", "Al", "Al", "Al", "Al", "Al", "Al", "N", "N", "N", "N", "N", "N", "N", "Ba", "Ba", "Ba", "Ba", "Ba", "Ba", "Ba", "Ba", "Ba", "Ba", "Ba", "Ba", "Ba", "Ba", "Ba", "Ba", "Ba", "Ba", "Ba", "Ba", "Ba", "Ba", "Ba", "Ba"], "positions_angstrom": [[-18.617, 0.126, 5.695], [-15.514, 0.126, 5.695], [-12.412, 0.126, 5.695], [-9.308, 0.126, 5.695], [-6.206, 0.126, 5.695], [-3.103, 0.126, 5.695], [-21.72, 0.126, 5.695], [-18.618, 1.876, 5.5], [-15.515, 1.876, 5.5], [-12.412, 1.876, 5.5], [-9.309, 1.876, 5.5], [-6.206, 1.876, 5.5], [-3.103, 1.876, 5.5], [0.0, 1.876, 5.5], [-17.066, 2.459, 6.265], [-13.963, 2.459, 6.265], [-10.86, 2.459, 6.265], [-7.757, 2.459, 6.265], [-4.654, 2.459, 6.265], [-1.551, 2.459, 6.265], [-20.169, 2.459, 6.265], [-17.066, 4.358, 6.333], [-13.963, 4.358, 6.333], [-10.86, 4.358, 6.333], [-7.757, 4.358, 6.333], [-4.654, 4.358, 6.333], [-1.551, 4.358, 6.333], [-20.169, 4.358, 6.333], [-17.066, 0.015, 8.169], [-13.963, 0.015, 8.169], [-10.86, 0.015, 8.169], [-7.757, 0.015, 8.169], [-4.654, 0.015, 8.169], [-1.551, 0.015, 8.169], [-20.169, 0.015, 8.169], [-17.066, 1.901, 8.143], [-13.963, 1.901, 8.143], [-10.86, 1.901, 8.143], [-7.757, 1.901, 8.143], [-4.654, 1.901, 8.143], [-1.552, 1.901, 8.143], [-20.169, 1.901, 8.143], [-18.618, 2.483, 9.022], [-15.515, 2.483, 9.022], [-12.412, 2.483, 9.022], [-9.309, 2.483, 9.022], [-6.206, 2.483, 9.022], [-3.103, 2.483, 9.022], [0.0, 2.483, 9.022], [-18.618, 4.38, 9.022], [-15.515, 4.38, 9.022], [-12.412, 4.38, 9.022], [-9.309, 4.38, 9.022], [-6.206, 4.38, 9.022], [-3.103, 4.38, 9.022], [0.0, 4.38, 9.022], [-18.628, 4.976, 10.812], [-15.514, 4.973, 10.817], [-12.413, 4.975, 10.818], [-9.306, 4.975, 10.814], [-6.204, 4.975, 10.825], [-3.109, 4.975, 10.827], [-0.0, 4.975, 10.82], [-18.629, 1.897, 10.83], [-15.517, 1.895, 10.827], [-12.411, 1.897, 10.828], [-9.301, 1.896, 10.829], [-6.208, 1.9, 10.846], [-3.103, 1.9, 10.847], [-0.0, 1.898, 10.844], [-17.074, 2.494, 11.671], [-13.965, 2.498, 11.676], [-10.853, 2.5, 11.674], [-7.765, 2.489, 11.713], [-4.658, 2.502, 11.713], [-1.548, 2.489, 11.713], [-20.168, 2.499, 11.712], [-17.077, 4.383, 11.702], [-13.964, 4.39, 11.725], [-10.854, 4.39, 11.712], [-7.757, 4.384, 11.732], [-4.657, 4.398, 11.751], [-1.552, 4.385, 11.732], [-20.172, 4.393, 11.734], [-17.088, 4.968, 13.486], [-13.965, 4.975, 13.539], [-10.85, 4.984, 13.504], [-7.768, 4.96, 13.52], [-4.664, 4.992, 13.557], [-1.545, 4.962, 13.517], [-20.166, 4.991, 13.523], [-17.06, 1.891, 13.491], [-13.97, 1.899, 13.509], [-10.865, 1.904, 13.485], [-7.798, 1.895, 13.566], [-4.666, 1.922, 13.547], [-1.535, 1.898, 13.568], [-20.147, 1.916, 13.546], [-18.574, 2.538, 14.372], [-15.524, 2.58, 14.264], [-12.41, 2.555, 14.248], [-9.371, 2.572, 14.399], [-6.238, 2.538, 14.363], [-3.102, 2.555, 14.364], [-21.689, 2.562, 14.401], [-18.607, 4.405, 14.451], [-15.533, 4.401, 14.378], [-12.406, 4.385, 14.394], [-9.332, 4.428, 14.454], [-6.222, 4.406, 14.486], [-3.107, 4.42, 14.475], [0.013, 4.43, 14.472], [-11.688, 4.632, 16.807], [-8.034, 5.276, 16.664], [-19.932, 4.544, 16.713], [-16.271, 5.098, 16.705], [-26.474, 4.134, 16.804], [-23.288, 5.347, 16.628], [-11.62, 6.172, 20.663], [-8.132, 3.476, 20.546], [-18.958, 6.184, 20.618], [-15.21, 3.482, 20.557], [-26.296, 6.093, 20.597], [-22.696, 3.446, 20.55], [-11.817, 3.575, 24.146], [-8.197, 6.061, 24.146], [-19.058, 3.575, 24.146], [-15.437, 6.061, 24.146], [-26.298, 3.575, 24.146], [-22.678, 6.061, 24.146], [-11.817, 6.061, 27.688], [-8.197, 3.575, 27.688], [-19.058, 6.061, 27.688], [-15.437, 3.575, 27.688], [-26.298, 6.061, 27.688], [-22.678, 3.575, 27.688]]}, "structure_relaxed_by_DFT": {"cell_angstrom": [[0.0, 4.973, 0.0], [-21.721, 0.0, 0.0], [0.0, 0.0, 33.188]], "elements": ["Al", "Al", "Al", "Al", "Al", "Al", "Al", "N", "N", "N", "N", "N", "N", "N", "Al", "Al", "Al", "Al", "Al", "Al", "Al", "N", "N", "N", "N", "N", "N", "N", "Al", "Al", "Al", "Al", "Al", "Al", "Al", "N", "N", "N", "N", "N", "N", "N", "Al", "Al", "Al", "Al", "Al", "Al", "Al", "N", "N", "N", "N", "N", "N", "N", "Al", "Al", "Al", "Al", "Al", "Al", "Al", "N", "N", "N", "N", "N", "N", "N", "Al", "Al", "Al", "Al", "Al", "Al", "Al", "N", "N", "N", "N", "N", "N", "N", "Al", "Al", "Al", "Al", "Al", "Al", "Al", "N", "N", "N", "N", "N", "N", "N", "Al", "Al", "Al", "Al", "Al", "Al", "Al", "N", "N", "N", "N", "N", "N", "N", "Ba", "Ba", "Ba", "Ba", "Ba", "Ba", "Ba", "Ba", "Ba", "Ba", "Ba", "Ba", "Ba", "Ba", "Ba", "Ba", "Ba", "Ba", "Ba", "Ba", "Ba", "Ba", "Ba", "Ba"], "positions_angstrom": [[-18.617, 0.126, 5.695], [-15.514, 0.126, 5.695], [-12.412, 0.126, 5.695], [-9.308, 0.126, 5.695], [-6.206, 0.126, 5.695], [-3.103, 0.126, 5.695], [-21.72, 0.126, 5.695], [-18.618, 1.876, 5.5], [-15.515, 1.876, 5.5], [-12.412, 1.876, 5.5], [-9.309, 1.876, 5.5], [-6.206, 1.876, 5.5], [-3.103, 1.876, 5.5], [0.0, 1.876, 5.5], [-17.066, 2.459, 6.265], [-13.963, 2.459, 6.265], [-10.86, 2.459, 6.265], [-7.757, 2.459, 6.265], [-4.654, 2.459, 6.265], [-1.551, 2.459, 6.265], [-20.169, 2.459, 6.265], [-17.066, 4.358, 6.333], [-13.963, 4.358, 6.333], [-10.86, 4.358, 6.333], [-7.757, 4.358, 6.333], [-4.654, 4.358, 6.333], [-1.551, 4.358, 6.333], [-20.169, 4.358, 6.333], [-17.066, 0.015, 8.169], [-13.963, 0.015, 8.169], [-10.86, 0.015, 8.169], [-7.757, 0.015, 8.169], [-4.654, 0.015, 8.169], [-1.551, 0.015, 8.169], [-20.169, 0.015, 8.169], [-17.066, 1.901, 8.143], [-13.963, 1.901, 8.143], [-10.86, 1.901, 8.143], [-7.757, 1.901, 8.143], [-4.654, 1.901, 8.143], [-1.552, 1.901, 8.143], [-20.169, 1.901, 8.143], [-18.618, 2.483, 9.022], [-15.515, 2.483, 9.022], [-12.412, 2.483, 9.022], [-9.309, 2.483, 9.022], [-6.206, 2.483, 9.022], [-3.103, 2.483, 9.022], [0.0, 2.483, 9.022], [-18.618, 4.38, 9.022], [-15.515, 4.38, 9.022], [-12.412, 4.38, 9.022], [-9.309, 4.38, 9.022], [-6.206, 4.38, 9.022], [-3.103, 4.38, 9.022], [0.0, 4.38, 9.022], [-18.622, 4.974, 10.824], [-15.514, 4.973, 10.826], [-12.41, 4.974, 10.827], [-9.307, 4.973, 10.825], [-6.201, 4.973, 10.831], [-3.105, 4.972, 10.835], [0.0, 4.972, 10.831], [-18.62, 1.896, 10.822], [-15.519, 1.895, 10.814], [-12.409, 1.897, 10.812], [-9.302, 1.896, 10.822], [-6.209, 1.898, 10.833], [-3.099, 1.898, 10.838], [-0.003, 1.897, 10.835], [-17.067, 2.485, 11.7], [-13.964, 2.492, 11.678], [-10.858, 2.492, 11.691], [-7.762, 2.48, 11.73], [-4.657, 2.492, 11.727], [-1.549, 2.477, 11.747], [-20.166, 2.491, 11.721], [-17.072, 4.377, 11.694], [-13.963, 4.382, 11.702], [-10.856, 4.384, 11.7], [-7.755, 4.376, 11.705], [-4.654, 4.388, 11.721], [-1.551, 4.375, 11.716], [-20.17, 4.385, 11.709], [-17.08, 4.945, 13.503], [-13.963, 4.954, 13.532], [-10.849, 4.961, 13.519], [-7.757, 4.942, 13.506], [-4.658, 4.973, 13.54], [-1.546, 4.937, 13.518], [-20.165, 4.969, 13.519], [-17.039, 1.871, 13.503], [-13.965, 1.875, 13.462], [-10.875, 1.882, 13.478], [-7.797, 1.876, 13.554], [-4.67, 1.899, 13.525], [-1.536, 1.877, 13.579], [-20.138, 1.893, 13.518], [-18.571, 2.497, 14.391], [-15.484, 2.548, 14.319], [-12.43, 2.508, 14.29], [-9.374, 2.549, 14.406], [-6.237, 2.503, 14.414], [-3.116, 2.515, 14.431], [-21.674, 2.531, 14.443], [-18.61, 4.365, 14.404], [-15.524, 4.378, 14.36], [-12.405, 4.352, 14.366], [-9.312, 4.392, 14.398], [-6.216, 4.379, 14.425], [-3.104, 4.389, 14.432], [0.017, 4.398, 14.425], [-11.92, 4.564, 16.867], [-8.147, 5.198, 16.668], [-19.87, 4.45, 16.738], [-16.167, 5.066, 16.753], [-26.481, 4.304, 16.765], [-23.215, 5.329, 16.641], [-11.772, 6.182, 20.612], [-8.22, 3.445, 20.496], [-19.014, 6.232, 20.53], [-15.344, 3.432, 20.519], [-26.328, 6.206, 20.535], [-22.702, 3.462, 20.506], [-11.794, 3.579, 24.1], [-8.174, 6.065, 24.1], [-19.034, 3.579, 24.1], [-15.414, 6.065, 24.1], [-26.274, 3.579, 24.1], [-22.654, 6.065, 24.1], [-11.794, 6.065, 27.642], [-8.174, 3.579, 27.642], [-19.034, 6.065, 27.642], [-15.414, 3.579, 27.642], [-26.274, 6.065, 27.642], [-22.654, 3.579, 27.642]]}, "work_of_adhesion_is_capped": "The calculated work to part is larger than the metal's own work of cohesion, so the work of adhesion is the latter. The work to part is the interface's, and a margin of under about 0.1 J/m² doesn't settle which would break first.", "notes_on_the_results": {"warnings": ["The first layer's atoms have moved sideways against one another by 0.9 Å in rms, so that layer has turned or rearranged under the rest of the film, and the results are for that structure. In PET-MAD this placing takes 1.31 J/m² to part, against a median of 1.30 for all 16."]}, "run_times": ["search of a film's placings with PET-MAD (136 atoms): 104 s on 16 vCPUs (AMD EPYC).", "r²SCAN+rVV10 relaxation of a slab, 5 runs (24 to 136 atoms): 31 to 328 s each on 16 vCPUs (AMD EPYC, Intel Xeon).", "r²SCAN+rVV10 levels of a slab (136 atoms): 73 s on 16 vCPUs (Intel Xeon)."]}